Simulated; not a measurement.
{"formula": "W2SeS3", "space_group": "Pm", "property": "point defect", "of": {"defect": "Nb on W's site", "site": ["W", "1a", 0, 0, 0]}, "method": {"name": "HSE06 supercell at one k-point, with the atoms held where r²SCAN+rVV10 left them after a search in PBEsol, and corrected for its size", "program": "VASP 6.6.1, with our DFT code for the band gap and the permittivities, and pydefect 0.10.1 for the correction", "known_error": "Only two deep acceptors' levels were checked, which were 0.06 and 0.13 eV deeper than measured."}, "notes": ["Where Nb has a partly filled d or f shell, its levels are less sure, since its structures and spins are r²SCAN's, and a hybrid too can misplace such a shell.", "Only the nearest neighbours are listed, so longer bonds may be left out.", "A shallow level's depth isn't the hybrid's own, since the model takes its mass and permittivity from the study in r²SCAN.", "The remaining notes are on the crystal's structure and ground state.", "The gap in r²SCAN+rVV10 is typically 20 to 30% too narrow, by our tests.", "With spin–orbit coupling a gap in r²SCAN+rVV10 is usually too narrow, so it needn't be nearer the real one than the gap without."], "caution": "Some of these results are doubtful; see the notes after them.", "structure": {"cell": {"a": 5.544, "b": 3.204, "c": 7.343, "beta": 120.31}, "sites": [["W", "1a", 0, 0, 0], ["W", "1b", 0.4943, 0.5, 0.9994], ["Se", "1a", 0.8442, 0, 0.2696], ["S", "1a", 0.5032, 0, 0.758], ["S", "1b", -0.0016, 0.5, 0.7539], ["S", "1b", 0.3274, 0.5, 0.2443]], "relaxed_in": "r²SCAN+rVV10", "starting_structure": "a calculated one from the Open Quantum Materials Database"}, "values": {"host_band_gap_eV": 1.54, "stable_charges": [0, -1], "transition_levels": [{"charges": "0/-1", "above_valence_band_eV": 0.1, "below_conduction_band_eV": 1.44, "kind": "shallow acceptor"}]}, "ground_state": {"method": "r²SCAN+rVV10", "program": "our DFT code", "energy_above_hull_meV_per_atom": 3, "magnetic_order": "none"}, "notes_on_the_results": {"notes": ["Charges from +1 to −1 were calculated, in a supercell of 48 atoms whose images lie 9.7 Å apart. There, at one mean-value k-point, away from Γ, VASP relaxed nine defect structures with PBEsol, and then, with r²SCAN+rVV10, the best at each charge that the defect held. A relaxation stops, often at its first step in the second functional, once it is predicted to gain under 4 meV more in the first or 8 meV in the second, and that gain is counted. One that runs out of steps may have up to 50 meV left. The size correction (after Kumagai and Oba) uses a static permittivity of 5.7 to 13.7 by axis. Of two sites it is on the one that is lowest at a charge of +1, by 0.02 eV in PBEsol. Its other charges were started only there, and on another site its levels may differ.", "VASP then ran HSE06 on two of the defect's structures and on the perfect cell, with the atoms held. Those are the states that were stable in r²SCAN or might become so, and the hybrid hasn't tested any other charge. The valence-band top is the perfect cell's highest level, moved by r²SCAN's step from its k-point to the true top, and the gap of 1.5 eV is HSE06's by our DFT code. These values leave out spin–orbit coupling, which narrows the ground state's gap by 0.13 eV.", "As the Fermi level rises through the gap, the defect's charge goes from 0 to −1. (0/−1) is shallow: no deeper state of its hole was found, and a hydrogen-like model with a calculated band mass of 0.73 free-electron masses binds it by roughly 0.095 eV. No positive state was found to be stable in the gap.", "Counting from the valence-band top, the study from r²SCAN+rVV10's energies, in the same gap, has (0/−1) shallow, about 0.095 eV from the valence-band top by a hydrogen-like model.", "At a charge of −1, it has 5 S at 2.46 Å and 1 Se at 2.57 Å, where W had 5 S at 2.41 Å and 1 Se at 2.53 Å.", "The remaining notes are on the crystal's structure and ground state.", "The crystal's relaxation moved far from the starting structure."]}, "run_times": {"this_property": ["Our DFT code, r²SCAN single point, 2 runs (6 atoms): 7 s (72 k-points) and 13 s (320 k-points) on 4 vCPUs (AMD EPYC).", "Our DFT code, r²SCAN single point with band energies, 3 runs (6 atoms): from 6 s (180 k-points, bands at 4 k-points) to 18 s (72 k-points, bands at 165 k-points) on 4 vCPUs (AMD EPYC), summing to 33 s.", "Our DFT code, HSE06 single point with band energies (6 atoms, 144 k-points, bands at 3 k-points): 67 s on 16 vCPUs (AMD EPYC).", "Our DFT code, r²SCAN DFPT Γ-point phonons, permittivity and Born charges with their ground state (6 atoms, 140 k-points, further k-points of its own for the field's response): 30 s on 16 vCPUs (AMD EPYC).", "pydefect, finite-size charge corrections, 10 runs: 2 to 3 s each on 4 vCPUs, summing to 23 s.", "Its runs, timed or not, include those on the perfect crystal, and the semilocal search for the defect's structures."]}}